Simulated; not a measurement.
{"material": "amorphous Hf₆₁Zr₃₂Y₇ oxide", "nominal_atomic_percent": {"Hf": 20.57, "O": 66.27, "Y": 2.36, "Zr": 10.79}, "how_its_cells_were_made": "The learned potential PET-MAD-S 1.6 cooled 6 melts of about 100 atoms (starting temperature 4400 to 4500 K) at 96 to 290 K/ps, with its pressure corrected to DFT's, to 45% of their starting temperature, and then to 300 K in a few ps. VASP, in r²SCAN+rVV10 without spin, then relaxed each glass's atoms and volume at 0 K. Springs kept the hot anions from pairing. So fast a quench leaves more disorder than a real glass has, and the composition may really crystallise or unmix.", "cell": "Number 5 of 6. One cell's values scatter about the glass's.", "atoms_in_the_cell": {"Hf": 21, "O": 67, "Y": 2, "Zr": 11}, "structure": {"method": "A learned potential's quench, last relaxed in r²SCAN+rVV10 by our DFT code.", "cubic_cell_side_angstrom": 10.764, "positions_angstrom": {"Hf": [[5.74, 3.49, 7.55], [2.68, 6.95, 9.74], [5.88, 5.34, 10.37], [4.48, 7.53, 2.24], [7.66, 3.7, 4.7], [0.23, 4.88, 9.37], [1.71, 3.57, 0.9], [3.83, 9.18, 5.57], [3.25, 5.47, 5.13], [10.57, 4.87, 4.0], [5.06, 9.07, 9.39], [8.75, 10.64, 3.77], [1.96, 0.04, 8.3], [3.68, 1.9, 5.53], [7.54, 2.03, 1.85], [5.33, 6.76, 7.19], [5.03, 0.23, 2.94], [10.6, 1.58, 6.04], [6.82, 0.85, 6.01], [4.88, 4.22, 2.6], [10.26, 1.32, 0.31]], "O": [[1.38, 9.98, 2.47], [10.6, 5.38, 7.47], [5.07, 0.19, 5.12], [2.89, 10.75, 6.52], [5.21, 0.23, 9.24], [9.35, 6.1, 2.5], [0.05, 5.08, 0.77], [0.59, 7.01, 9.73], [9.6, 1.08, 2.24], [2.82, 1.02, 9.85], [9.9, 3.18, 5.08], [2.45, 6.71, 7.73], [4.04, 2.36, 7.4], [3.2, 1.02, 3.6], [5.87, 2.65, 5.61], [3.64, 3.2, 1.15], [6.34, 4.92, 3.85], [0.98, 3.54, 2.83], [9.39, 7.63, 7.97], [10.02, 8.18, 5.51], [4.65, 8.68, 7.39], [4.55, 4.98, 6.69], [7.41, 6.36, 0.35], [2.26, 7.84, 0.94], [0.82, 9.11, 7.94], [9.39, 8.86, 3.01], [5.05, 8.63, 0.65], [0.55, 1.32, 7.83], [3.74, 3.66, 4.38], [7.69, 3.99, 6.71], [9.58, 8.14, 0.46], [7.07, 9.01, 9.68], [7.5, 9.4, 4.85], [7.04, 1.82, 7.84], [6.56, 5.45, 8.36], [5.23, 3.54, 9.56], [4.1, 9.15, 3.46], [9.1, 10.27, 8.23], [1.39, 1.51, 1.23], [8.58, 3.68, 2.8], [1.25, 5.52, 5.28], [4.08, 0.3, 1.2], [1.94, 8.39, 5.44], [6.57, 1.38, 0.14], [0.83, 6.97, 3.18], [8.94, 5.5, 5.1], [8.85, 2.77, 0.39], [7.24, 7.17, 6.5], [6.38, 7.6, 2.7], [8.88, 10.69, 10.64], [5.6, 2.2, 2.7], [0.07, 0.14, 4.5], [4.42, 7.18, 5.39], [2.24, 5.03, 10.21], [4.73, 6.87, 9.28], [3.64, 5.88, 3.23], [2.97, 9.15, 9.58], [7.67, 1.64, 4.16], [6.59, 4.01, 1.13], [4.61, 5.8, 1.04], [6.76, 10.09, 7.32], [7.05, 10.64, 2.38], [1.61, 2.12, 5.27], [0.51, 2.98, 10.1], [0.66, 10.4, 10.24], [8.88, 0.38, 5.91], [9.02, 4.97, 9.49]], "Y": [[7.96, 7.22, 4.11], [7.48, 8.66, 1.05]], "Zr": [[8.41, 9.06, 6.73], [2.36, 10.14, 0.65], [4.58, 1.81, 10.49], [1.29, 1.35, 3.29], [0.69, 7.31, 6.95], [8.6, 4.83, 1.03], [0.24, 7.05, 1.25], [0.57, 8.78, 3.97], [8.51, 5.64, 7.5], [7.35, 0.33, 9.21], [10.05, 9.03, 9.46]]}}, "density": {"method": "The volume that VASP's r²SCAN+rVV10 gave after the learned potential's quench.", "known_error": "It was 4% from the measured density (root mean square) in 45 oxide glasses and dense films.", "g_per_cm3": 7.99}, "thermal_conductivity": {"method": "Calculated by the harmonic theory of Allen and Feldman, in r²SCAN+rVV10 without spin, by our plane-wave PAW DFT code. That relaxed the cell's atoms again at its volume, to 0.003 eV/Å, and found its force constants by perturbation theory, at 500 eV and Γ. They were interpolated to 4×4×4 wavevectors, with the long-ranged forces of the Born charges. A mode's diffusivity sums its couplings to the others by the heat flux, and we gave that sum's delta function a Gaussian's standard deviation of 1.1 meV, which is four spacings of the lower half of the modes. The modes have Bose–Einstein statistics, and the structure is frozen at every temperature. Anharmonicity, the long free paths of sound waves, any electrons' heat and a film's interfaces are left out.", "known_error": "It usually reads low, and it failed its check on films. For about 55 bulk oxide glasses at room temperature, it gave a median 0.8 of the measured value, and 0.65 to 1.1 for eight in ten. About a quarter of those were measured as diffusivities, which we multiplied by our own heat capacities. For 19 oxide and nitride films the median was 0.8 too, but that range was 0.5 to 1.6, and it predicted the changes between one laboratory's films no better than assuming none. In–Zn and In–Ga–Zn oxides read 0.45 to 0.75, and no oxide of Hf or Zr could be checked. Other temperatures are nearly unchecked, and the cold values can be much lower still, as Si₃N₄'s was at 100 K.", "at_300_k_w_per_m_k": 0.859, "along_x_y_and_z_at_300_k_w_per_m_k": [0.83, 0.842, 0.907], "by_temperature_w_per_m_k": {"100 K": 0.403, "150 K": 0.573, "200 K": 0.701, "250 K": 0.794, "300 K": 0.859, "400 K": 0.941, "500 K": 0.986, "600 K": 1.01}}, "dielectric_response": {"method": "Perturbation theory in r²SCAN+rVV10 by our DFT code, on a shifted 2×2×2 mesh, with the ions' part from the harmonic modes at Γ. One soft mode can dominate that part in a cell.", "known_error": "These weren't themselves checked against measurements. In 356 oxide cells both constants were a median 2% above those of a method in VASP, whose static constant erred by about 25% against measured oxides. That one was 1.6 to 1.8 times too high for five of nine films with much La or Zr, and only 0.4 to 0.6 of the four highest measured constants, those of Nb₂O₅, SrTa₂O₆, LaLuO₃ and a bismuth borate.", "electronic_dielectric_constant": 4.49, "static_dielectric_constant": 20.5, "mean_born_charges_e": {"Hf": 4.99, "O": -2.51, "Y": 3.98, "Zr": 5.06}}, "notes_on_the_results": {"remarks": ["1 of the 6 melts showed Bragg peaks at first, and ended amorphous only when cooled again, faster."]}, "run_times": ["r²SCAN+rVV10 relaxation, perturbation theory with a field and Allen–Feldman sums in our DFT code (101 atoms): 779 s on 16 vCPUs (AMD EPYC)."]}